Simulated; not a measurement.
{"formula": "La9Sb16Br3", "space_group": "P6_3/m", "property": "Bader charges", "method": {"name": "r²SCAN+rVV10, with Bader's analysis of the density", "program": "our DFT code", "known_error": "In our tests on over 100 crystals, our DFT code's and VASP's mean charges of an element differed by 0.01 e in the median, and by about 0.3 e at most, in perchlorates, where our DFT code's match a calculation with all the electrons."}, "notes": ["Sites are numbered by element in the order of the structure's list, and are given only where an element's atoms differ by 0.05 e or more.", "A Bader charge is not an oxidation state: in a salt it's usually smaller, and in an alloy it also counts how the atoms share the space.", "Our own script averages the atoms' charges, and gives any maximum of the density on a bond between two like atoms of a non-metal or metalloid to those atoms.", "The values leave out spin–orbit coupling."], "caution": "The crystal's structure or ground state is in some doubt; see the notes after the results.", "values": {"mean_charges_e": {"La": 1.57, "Sb": -0.75, "Br": -0.7}, "charges_of_unlike_sites_e": {"La1": 1.51, "La2": 1.69, "La3": 1.51, "Sb1": -1.44, "Sb2": -1.02, "Sb3": -0.98, "Sb4": -0.75, "Sb5": -0.4, "Sb6": -0.4}, "mean_basin_volumes_Å3": {"La": 23.0, "Sb": 34.1, "Br": 32.9}}, "structure": {"cell": {"a": 21.373, "c": 4.32}, "sites": [["La", "6h", 0.0068, 0.4006, 0.25], ["La", "6h", 0.0936, 0.2449, 0.25], ["La", "6h", 0.5416, 0.2328, 0.25], ["Sb", "2c", "1/3", "2/3", 0.25], ["Sb", "6h", 0.0119, 0.7263, 0.25], ["Sb", "6h", 0.1034, 0.5865, 0.25], ["Sb", "6h", 0.1775, 0.4278, 0.25], ["Sb", "6h", 0.357, 0.1319, 0.25], ["Sb", "6h", 0.5083, 0.3711, 0.25], ["Br", "6h", 0.1478, 0.0504, 0.25]], "relaxed_in": "r²SCAN+rVV10", "starting_structure": "a measured one from the Crystallography Open Database"}, "ground_state": {"method": "r²SCAN+rVV10", "program": "our DFT code", "energy_above_hull_meV_per_atom": 0, "magnetic_order": "none"}, "notes_on_the_results": {"notes": ["The remaining notes are on the crystal's structure and ground state.", "The ground state's band edges weren't searched for again with spin–orbit coupling, so its gap with that may be too wide.", "In r²SCAN+rVV10, a gap as narrow as this crystal's is often half the real one, or less."]}, "run_times": {"this_property": ["Our DFT code, r²SCAN+rVV10 single point with Bader charges (56 atoms, 36 k-points): 69 s on 16 vCPUs (AMD EPYC)."]}}